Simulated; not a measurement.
{"formula": "ScCrRu2C", "space_group": "P4/mmm", "property": "electric field gradients and quadrupole couplings", "method": {"name": "r²SCAN", "program": "dft", "known_error": "In our tests on 74 crystals, none a known magnet or with a U, 83 quadrupole couplings lay typically 10% from the measured ones, but small ones can be far off, and in four salts with nearly degenerate d orbitals Fe's Mössbauer splittings were mostly 1.6 to 3 times too large."}, "notes": ["The gradients are for atoms at rest. Vzz is the tensor's principal value of largest size. A coupling is the size of eQVzz/h, for the isotope's tabulated quadrupole moment Q (Stone, IAEA, INDC(NDS)-0833, 2021).", "The gradients are those of the magnetic state, whose order, uneven filling of the orbitals or slight distortion can give a site a gradient or an asymmetry that the structure's symmetry forbids. Where it makes a site's atoms differ, the largest is given. An NQR line leaves out the hyperfine field of that order, which would split it.", "The remaining notes are on the crystal's structure and ground state.", "r²SCAN puts the magnetic metals Cr, Fe and Co too low in energy beside many of their compounds, so one that has been made can seem unstable, most of all where that element is among its competing phases.", "r²SCAN can give a metal moments that are too large, or that the real one lacks, and can choose the wrong order."], "caution": "Some of these results are doubtful; see the notes after them.", "values": {"sites": {"Sc": {"Vzz_1e21_V_per_m2": -1.49, "asymmetry": 0.0, "Vzz_axis": "along c", "isotope": "45Sc", "quadrupole_coupling_size_MHz": 7.92, "highest_NQR_line_MHz": 1.7}, "Cr": {"Vzz_1e21_V_per_m2": -8.61, "asymmetry": 0.0, "isotope": "53Cr", "quadrupole_coupling_size_MHz": 31.2, "highest_NQR_line_MHz": 15.6}, "Ru": {"Vzz_1e21_V_per_m2": 6.7, "asymmetry": 0.86, "isotope": "101Ru", "quadrupole_coupling_size_MHz": 74.6, "highest_NQR_line_MHz": 20.2}, "C": {"Vzz_1e21_V_per_m2": -0.48, "asymmetry": 0.0}}}, "structure": {"cell": {"a": 4.107, "c": 3.957}, "sites": [["Sc", "1a", 0, 0, 0], ["Cr", "1c", 0.5, 0.5, 0], ["Ru", "2e", 0, 0.5, 0.5], ["C", "1d", 0.5, 0.5, 0.5]], "relaxed_in": "r²SCAN", "starting_structure": "a calculated one from the Alexandria database"}, "ground_state": {"method": "r²SCAN", "program": "dft", "energy_above_hull_meV_per_atom": 26, "magnetic_order": "antiferromagnetic"}, "notes_on_the_results": {"notes": ["At Cr, Ru and C, a coarser mesh of k-points may change the gradient by up to a quarter, or by 0.04 × 10²¹ V/m² where it is small.", "Where the asymmetry is near 1, Vzz's sign and axis say little."]}, "run_times": {"this_property": ["r²SCAN single point with electric field gradients, 2 runs (10 atoms, spin-polarised): 34 s (11×11×11 k-mesh) and 60 s (15×15×15 k-mesh) on 16 vCPUs (AMD EPYC)."]}}